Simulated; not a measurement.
{"series": "Wet etching of Si(CH₃)(NH₂)₂–NHSiH₃, with 3 further water molecules", "what_changes": "the etchant", "about": "These values are gathered from the members' own records, and the series may have further members that aren't given here. A pair of members is compared in the methods that have both. The methods disagree on it if two put it in opposite orders, each by more than any stated margin, and it's otherwise too close to tell if one is within that margin. Signs are counted likewise. A percentage is null where the mean size is within the margin. Agreement between methods doesn't show that they're right.", "quantities": [{"quantity": "the free-energy barrier at 25 °C, in kJ/mol, as the largest rise from the separate reactants, their complex or an intermediate", "methods_and_checks": ["Each cluster is a free molecule, whose name gives the bond that breaks after a dash, or as atoms 1 and 2 of its SMILES, and one step's rate isn't a film's etch rate. The functionals' values are def2-TZVPD single points by PySCF 2.15.1, in SMD water unless another continuum is named, on B3LYP-D4's structures, which a learned potential proposed, and with B3LYP-D4's vibrations. Any CCSD(T) is Psi4 1.11's DLPNO, with MP2's correction to the basis limit and ωB97M-V's solvation. The separate reactants are the cluster alone, and the etchant with its waters, each at 1 mol/L but for water, which is pure. Every method's barrier is along the path whose top is the lowest found by ωB97M-V, though it may start from a minimum beside that path, and every method's highest free energy is on that same path, which needn't be the lowest by the other methods. These calculations missed their check against measurements. ωB97M-V's barriers are 13 kJ/mol (17%) off on average for molecules in water, and order 49 of 53 clearly different pairs rightly, but its differences are about as far off as the measured ones are large. Against films' etch rates it's 27 kJ/mol (30%) off for Si, Ge and their compounds, and 44 (54%) too low for metals' oxides. It orders only 24 of 35 clear pairs of films rightly, and wrongly makes nitride faster than silica in dilute HF, and Ge slower than Si in H₂O₂.", {"for": ["OH⁻", "H₃O⁺ (hydrolysis)", "water, helped by H₃PO₄", "water, helped by NH₃", "OH⁻ with N(CH₃)₄⁺"], "about": "Water's own path also runs in such a bath, so a barrier above water's doesn't mean that this etchant slows the step."}, {"for": ["two HF", "HF with H₃O⁺", "F⁻ with NH₄⁺", "HF₂⁻ with NH₄⁺", "HF with HCl", "HF with H₃PO₄", "H₃PO₄ with H₃O⁺", "OH⁻ with N(CH₃)₄⁺"], "about": "The etchant's parts start together, and the cost of bringing them together from a dilute bath is left out."}]}, {"quantity": "the path's highest free energy above the separate reactants at 25 °C, in kJ/mol", "methods_and_checks": ["Each cluster is a free molecule, whose name gives the bond that breaks after a dash, or as atoms 1 and 2 of its SMILES, and one step's rate isn't a film's etch rate. The functionals' values are def2-TZVPD single points by PySCF 2.15.1, in SMD water unless another continuum is named, on B3LYP-D4's structures, which a learned potential proposed, and with B3LYP-D4's vibrations. Any CCSD(T) is Psi4 1.11's DLPNO, with MP2's correction to the basis limit and ωB97M-V's solvation. The separate reactants are the cluster alone, and the etchant with its waters, each at 1 mol/L but for water, which is pure. Every method's barrier is along the path whose top is the lowest found by ωB97M-V, though it may start from a minimum beside that path, and every method's highest free energy is on that same path, which needn't be the lowest by the other methods. These calculations missed their check against measurements. ωB97M-V's barriers are 13 kJ/mol (17%) off on average for molecules in water, and order 49 of 53 clearly different pairs rightly, but its differences are about as far off as the measured ones are large. Against films' etch rates it's 27 kJ/mol (30%) off for Si, Ge and their compounds, and 44 (54%) too low for metals' oxides. It orders only 24 of 35 clear pairs of films rightly, and wrongly makes nitride faster than silica in dilute HF, and Ge slower than Si in H₂O₂.", {"for": ["OH⁻", "H₃O⁺ (hydrolysis)", "water, helped by H₃PO₄", "water, helped by NH₃", "OH⁻ with N(CH₃)₄⁺"], "about": "Water's own path also runs in such a bath, so a barrier above water's doesn't mean that this etchant slows the step."}, {"for": ["two HF", "HF with H₃O⁺", "F⁻ with NH₄⁺", "HF₂⁻ with NH₄⁺", "HF with HCl", "HF with H₃PO₄", "H₃PO₄ with H₃O⁺", "OH⁻ with N(CH₃)₄⁺"], "about": "The etchant's parts start together, and the cost of bringing them together from a dilute bath is left out."}], "members": [{"member": "water", "ωB97M-V": 76.5, "PBE0-D3(BJ)": 71.5, "r²SCAN-D4": 65.7, "LC-ωPBE-D3(BJ)": 72.9, "ωB97M-V in C-PCM": 81.4}, {"member": "OH⁻", "ωB97M-V": 73.7, "PBE0-D3(BJ)": 71.2, "r²SCAN-D4": 63.6, "LC-ωPBE-D3(BJ)": 75.1, "ωB97M-V in C-PCM": 86.6}, {"member": "H₃O⁺ (hydrolysis)", "ωB97M-V": 7.5, "PBE0-D3(BJ)": -3.8, "r²SCAN-D4": -5.8, "LC-ωPBE-D3(BJ)": 1.3, "ωB97M-V in C-PCM": 5.6}, {"member": "HF", "ωB97M-V": 23.8, "PBE0-D3(BJ)": 26.1, "r²SCAN-D4": 22.7, "LC-ωPBE-D3(BJ)": 20.5, "ωB97M-V in C-PCM": 39.0}, {"member": "F⁻", "ωB97M-V": 91.3, "PBE0-D3(BJ)": 84.0, "r²SCAN-D4": 73.4, "LC-ωPBE-D3(BJ)": 94.3, "CCSD(T)": 94.5, "ωB97M-V in C-PCM": 96.0}, {"member": "HF₂⁻", "ωB97M-V": 62.5, "PBE0-D3(BJ)": 58.7, "r²SCAN-D4": 46.6, "LC-ωPBE-D3(BJ)": 62.4, "ωB97M-V in C-PCM": 67.6}, {"member": "two HF", "ωB97M-V": -0.5, "PBE0-D3(BJ)": 5.2, "r²SCAN-D4": -1.6, "LC-ωPBE-D3(BJ)": -3.8, "ωB97M-V in C-PCM": 16.1}, {"member": "H₂F₃⁻", "ωB97M-V": 10.6, "PBE0-D3(BJ)": 19.9, "r²SCAN-D4": 9.9, "LC-ωPBE-D3(BJ)": 15.7, "ωB97M-V in C-PCM": 34.8}, {"member": "HF with H₃O⁺", "ωB97M-V": -29.3, "PBE0-D3(BJ)": -24.5, "r²SCAN-D4": -27.1, "LC-ωPBE-D3(BJ)": -28.2, "ωB97M-V in C-PCM": -29.4}, {"member": "F⁻ with NH₄⁺", "ωB97M-V": 67.7, "PBE0-D3(BJ)": 62.0, "LC-ωPBE-D3(BJ)": 71.2, "ωB97M-V in C-PCM": 70.3}, {"member": "HF₂⁻ with NH₄⁺", "ωB97M-V": 25.6, "PBE0-D3(BJ)": 27.3, "r²SCAN-D4": 18.6, "LC-ωPBE-D3(BJ)": 26.2, "ωB97M-V in C-PCM": 38.7}, {"member": "HF with HCl", "ωB97M-V": -26.7, "PBE0-D3(BJ)": -21.7, "r²SCAN-D4": -21.3, "LC-ωPBE-D3(BJ)": -28.0, "ωB97M-V in C-PCM": -19.7}, {"member": "HF with H₃PO₄", "ωB97M-V": -9.1, "PBE0-D3(BJ)": -9.9, "r²SCAN-D4": -14.1, "LC-ωPBE-D3(BJ)": -14.6, "ωB97M-V in C-PCM": 18.5}, {"member": "H₃PO₄", "ωB97M-V": 8.2, "PBE0-D3(BJ)": 5.3, "r²SCAN-D4": 3.6, "LC-ωPBE-D3(BJ)": 5.0, "ωB97M-V in C-PCM": 19.6}, {"member": "H₂PO₄⁻", "ωB97M-V": 27.0, "PBE0-D3(BJ)": 27.5, "r²SCAN-D4": 23.0, "LC-ωPBE-D3(BJ)": 23.2, "ωB97M-V in C-PCM": 35.9}, {"member": "H₃PO₄ with H₃O⁺", "ωB97M-V": -16.7, "PBE0-D3(BJ)": -22.6, "r²SCAN-D4": -19.7, "LC-ωPBE-D3(BJ)": -19.6, "ωB97M-V in C-PCM": -10.4}, {"member": "water, helped by H₃PO₄", "ωB97M-V": 19.4, "PBE0-D3(BJ)": 15.5, "r²SCAN-D4": 15.2, "LC-ωPBE-D3(BJ)": 12.9, "ωB97M-V in C-PCM": 37.8}, {"member": "water, helped by NH₃", "ωB97M-V": 80.6, "PBE0-D3(BJ)": 71.1, "r²SCAN-D4": 64.3, "LC-ωPBE-D3(BJ)": 77.0, "ωB97M-V in C-PCM": 86.0}, {"member": "OH⁻ with N(CH₃)₄⁺", "ωB97M-V": 71.3, "PBE0-D3(BJ)": 71.5, "r²SCAN-D4": 69.8, "LC-ωPBE-D3(BJ)": 74.1, "ωB97M-V in C-PCM": 79.5}, {"member": "HO₂⁻, keeping its O–O bond", "ωB97M-V": 80.1, "LC-ωPBE-D3(BJ)": 81.3, "ωB97M-V in C-PCM": 85.2}]}, {"quantity": "the free energy of the whole reaction with the neutral reagent, between separate molecules with no explicit water at 25 °C, in kJ/mol", "methods_and_checks": ["Each cluster is a free molecule, whose name gives the bond that breaks after a dash, or as atoms 1 and 2 of its SMILES, and one step's rate isn't a film's etch rate. The functionals' values are def2-TZVPD single points by PySCF 2.15.1, in SMD water unless another continuum is named, on B3LYP-D4's structures, which a learned potential proposed, and with B3LYP-D4's vibrations. Any CCSD(T) is Psi4 1.11's DLPNO, with MP2's correction to the basis limit and ωB97M-V's solvation. The separate reactants are the cluster alone, and the etchant with its waters, each at 1 mol/L but for water, which is pure.", "Against eight measured equilibria, ωB97M-V's net reactions are 28 kJ/mol (109%) too favourable for the four in which HF replaces a borate's OH, and 6 (47%) off on average for the rest.", {"for": ["HF"], "about": "Against the NBS tables (Wagman et al., J. Phys. Chem. Ref. Data 11, Suppl. 2, 1982), ωB97M-V in SMD hydrates a lone HF 14 kJ/mol (43%) too weakly, and a water 4 kJ/mol (16%) too strongly, which by itself makes the side with HF too high."}], "members": [{"member": "water", "ωB97M-V": -41.6, "PBE0-D3(BJ)": -37.9, "r²SCAN-D4": -43.2, "LC-ωPBE-D3(BJ)": -37.4, "CCSD(T)": -39.6, "ωB97M-V in C-PCM": -45.2}, {"member": "HF", "ωB97M-V": -87.0, "PBE0-D3(BJ)": -81.7, "r²SCAN-D4": -90.6, "LC-ωPBE-D3(BJ)": -82.3, "CCSD(T)": -84.4, "ωB97M-V in C-PCM": -87.7}, {"member": "H₃PO₄", "note": "The form of C[Si](N)(N)OP(=O)(O)O that is used has NH₃(Si) and O(P) in place of the named form's NH₂(Si) and OH(P), since none was found that is clearly lower by ωB97M-V.", "ωB97M-V": -76.3, "PBE0-D3(BJ)": -77.9, "r²SCAN-D4": -81.2, "LC-ωPBE-D3(BJ)": -80.3, "CCSD(T)": -74.8, "ωB97M-V in C-PCM": -67.0}], "agreement": {"margin": 4.0, "all methods": {"on_each_member's_sign": {"agree": 3, "disagree": 0}, "on_each_pair's_order": {"agree": 2, "disagree": 0, "too_close_to_tell": 1}}, "PBE0-D3(BJ) against ωB97M-V": {"on_each_member's_sign": {"agree": 3, "disagree": 0}, "on_each_pair's_order": {"agree": 2, "disagree": 0, "too_close_to_tell": 1}, "mean_difference": 2.47, "mean_absolute_difference_as_percent_of_the_mean_size": 5.2, "mean_absolute_difference_in_changes_between_members_as_percent_of_their_mean_size": 15.2}, "r²SCAN-D4 against ωB97M-V": {"on_each_member's_sign": {"agree": 3, "disagree": 0}, "on_each_pair's_order": {"agree": 3, "disagree": 0}, "mean_difference": -3.37, "mean_absolute_difference_as_percent_of_the_mean_size": 4.9, "mean_absolute_difference_in_changes_between_members_as_percent_of_their_mean_size": 7.3}, "LC-ωPBE-D3(BJ) against ωB97M-V": {"on_each_member's_sign": {"agree": 3, "disagree": 0}, "on_each_pair's_order": {"agree": 2, "disagree": 0, "too_close_to_tell": 1}, "mean_difference": 1.63, "mean_absolute_difference_as_percent_of_the_mean_size": 6.3, "mean_absolute_difference_in_changes_between_members_as_percent_of_their_mean_size": 19.2}, "CCSD(T) against ωB97M-V": {"on_each_member's_sign": {"agree": 3, "disagree": 0}, "on_each_pair's_order": {"agree": 3, "disagree": 0}, "mean_difference": 2.03, "mean_absolute_difference_as_percent_of_the_mean_size": 3.0, "mean_absolute_difference_in_changes_between_members_as_percent_of_their_mean_size": 2.4}, "ωB97M-V in C-PCM against ωB97M-V": {"on_each_member's_sign": {"agree": 3, "disagree": 0}, "on_each_pair's_order": {"agree": 3, "disagree": 0}, "mean_difference": 1.67, "mean_absolute_difference_as_percent_of_the_mean_size": 6.6, "mean_absolute_difference_in_changes_between_members_as_percent_of_their_mean_size": 28.4}}}]}